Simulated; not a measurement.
{"formula": "BaPuV2O8", "space_group": "C2/m", "property": "magnetic ordering temperature, exchange couplings and magnons", "method": {"name": "r²SCAN+U (U = 1 eV on Pu and 1 eV on V) fit to collinear orders' energies, with a classical Monte Carlo", "program": "The DFT code and UppASD 6.0.2", "known_error": "Our tests had too few crystals with such spins to give its error."}, "notes": ["These values belong to the calculated collinear order, which may well not be the real one, and another order would have others.", "The couplings are from the energies of collinear orders, with the relaxed crystal held. 10 runs were made, in cells of up to 24 atoms. The k-meshes have 24 to 36 points.", "The Curie–Weiss temperature is much rougher than an ordering temperature, and can have the wrong sign where couplings compete.", "With the same couplings, quantum spins S would have mean-field and Curie–Weiss temperatures (S + 1)/S times as large as these classical ones.", "With a U the couplings and magnons may still be too strong. Classical spins order too low, which can hide that in the temperature.", "The remaining notes are on the crystal's structure and ground state.", "r²SCAN+U can choose the wrong magnetic order, or give one to a crystal that really has none."], "caution": "Some of these results are doubtful; see the notes after them.", "values": {"curie_temperature_K": null}, "structure": {"cell": {"a": 8.777, "b": 5.782, "c": 8.102, "beta": 92.48}, "sites": [["Ba", "2a", 0, 0, 0], ["Pu", "2c", 0, 0, 0.5], ["V", "4i", 0.378, 0, 0.7302], ["O", "4i", 0.2443, 0, 0.5707], ["O", "4i", 0.3045, 0, 0.9149], ["O", "8j", -0.0144, 0.249, 0.7115]], "relaxed_in": "r²SCAN+U (U = 1 eV on Pu and 1 eV on V)", "starting_structure": "a calculated one from the Open Quantum Materials Database"}, "ground_state": {"method": "r²SCAN+U", "program": "dft", "energy_above_hull_meV_per_atom": 26, "magnetic_order": "ferromagnetic", "kind_of_order_is_decided_in_this_method": false}, "notes_on_the_results": {"notes": ["Because of the f moments of Pu, none of the figures below is given as a value.", "They are fitted to E = −Σ J e·e over pairs of unit vectors, so a positive J favours parallel spins. There are 3 couplings, out to 8.1 Å, which take in those of longer bonds. Of the couplings, 1 is too small to tell from none, and taken as none. The fit misses the energies by 0.00 meV per spin, where those energies span 0.46 meV per spin. The spins are Pu 4.0 μB, by the orders' net moments. Spin–orbit coupling is left out, and the functional describes the f moments of Pu badly, so what follows may be far from the truth. One of the orders lies 0.16 meV per spin below the calculated order.", "The chief couplings in meV, each with the first atom's number of such neighbours: Pu–Pu +0.07 (4 at 5.25 Å), −0.15 (2 at 5.78 Å).", "All of one atom's couplings add up to: Pu −0.01 meV.", "Cooled in UppASD, the model ends in a spiral or canted state, 0.18 meV per spin below this order. In that state the Pu–Pu pairs at 5.25 Å that are parallel in this order have a mean cosine of +0.22, and the Pu–Pu pairs at 5.78 Å that are parallel in this order have a mean cosine of −0.90.", "In a classical Monte Carlo (UppASD) the cooled state orders at 0.31 K, against 1.3 K in mean field. That state isn't the collinear order that was calculated. In one direction its order has next to no stiffness, since its layers or chains are hardly coupled or since couplings cancel, and a lone layer or chain of such spins never quite orders. So the Monte Carlo's figure is only an estimate: the temperature at which the order spreads across the finite sample that was simulated, or across one of its layers. Whether and where the real crystal orders would depend on its anisotropy and on quantum fluctuations, which are left out. The Curie–Weiss temperature is −0.05 K for these classical spins.", "The remaining notes are on the crystal's structure and ground state.", "The ground state's moments on plutonium are the spins alone, without the orbital moments that spin–orbit coupling brings. The real moments on plutonium, and their order, may be quite different, or they may vanish.", "The magnetic order is undecided, since the lowest states are too close to rank with confidence.", "The gap depends on the order: in r²SCAN+U and on the same k-points, another state, with opposed spins and no net moment, has a gap that is 0.06 eV wider."]}, "run_times": {"this_property": ["r²SCAN+U single point, 4 runs (24 atoms, spin-polarised): from 34 s to 51 s (both of those: 36 k-points) on 16 vCPUs (Intel Xeon), summing to 2.8 min.", "r²SCAN+U single point, 6 runs (24 atoms, 24 k-points, spin-polarised): 2.0 to 3.3 min each on 4 vCPUs (Intel Xeon), summing to 18 min.", "UppASD, classical Heisenberg Monte Carlo temperature scan with the model's ground state (1 spin and 3 couplings per cell, supercells of some thousands of spins): 27 s on 16 vCPUs (Intel Xeon).", "Together these used 2.0 vCPU-hours."]}}